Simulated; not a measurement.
{"formula": "Hf5Ge4", "space_group": "Pnma", "property": "phonon spectrum", "method": {"name": "harmonic phonons by finite displacements in r²SCAN", "program": "The DFT code for the forces and phonopy 4.13 for the interpolation, with our own scripts for the force constants and sums", "known_error": "In our tests on crystals that r²SCAN makes metals without moments, the entropy at 298 K was typically 2% from the measured one and at worst 13% too low (13 crystals), the highest optical frequency at Γ, without any longitudinal shift, typically 4% and at worst 14% (14), and the zone's boundary wasn't tested."}, "notes": ["The force constants are from frozen waves at 8 distinct wavevectors, on a superlattice that is at least 14 Å across.", "The electrons are smeared by 0.15 eV, which weakens any anomaly that comes from the Fermi surface.", "The sums over the modes are given whether or not the crystal survives to each temperature, and leave out anharmonicity, thermal expansion and the electrons' part.", "The k-points can move a metal's low modes far: in our tests a denser mesh raised one by half in one metal, and made a large imaginary one real in another.", "An instability that the Fermi surface causes between the calculated wavevectors could be missed, as could a weak one to a uniform strain.", "The Debye temperature is that of a Debye spectrum with the same mean frequency, and can lie far from the usual one, which rests on the sound waves.", "The dispersion's lines are in the reciprocal axes of the conventional cell, and run from Γ up to the wave that doubles the primitive cell. A point with * is interpolated, which is least sure for the lowest branches, and can make a real mode imaginary. Only the lowest and the highest modes are listed, and … stands for the rest.", "Wavevectors q are in the reciprocal axes of the conventional cell.", "The values leave out spin–orbit coupling."], "values": {"has_imaginary_modes": false, "highest_frequency_cm-1": 264, "optical_frequencies_at_gamma_cm-1": [43, 60, 67, 68, 68, 69, 72, 73, 82, 82, 84, 85, 86, 87, 90, 90, 95, 96, 97, 98, 98, 98, 102, 103, 103, 104, 105, 106, 108, 110, 110, 110, 112, 112, 114, 116, 119, 123, 124, 125, 125, 125, 126, 127, 127, 133, 134, 137, 138, 139, 140, 144, 144, 145, 149, 150, 157, 162, 164, 167, 170, 174, 174, 174, 176, 177, 179, 184, 184, 185, 186, 188, 189, 191, 193, 195, 197, 199, 201, 202, 202, 203, 204, 212, 214, 214, 216, 217, 217, 232, 234, 236, 236, 248, 250, 250, 250, 252, 252, 254, 255, 258, 259, 264, 264], "frequencies_at_zone_boundary_cm-1": {"q = (0, 1/2, 0)": [27, 27, 34, 34, 57, 57, 68, 68, 72, 72, 78, 78, 82, 82, 83, 83, 88, 88, 91, 91, 97, 97, 97, 97, 98, 98, 102, 102, 106, 106, 108, 108, 108, 108, 110, 110, 113, 113, 120, 120, 122, 122, 126, 126, 129, 129, 130, 130, 132, 132, 140, 140, 142, 142, 142, 142, 144, 144, 154, 154, 165, 165, 166, 166, 175, 175, 176, 176, 179, 179, 184, 184, 185, 185, 186, 186, 193, 193, 196, 196, 201, 201, 201, 201, 204, 204, 213, 213, 214, 214, 217, 217, 233, 233, 236, 236, 250, 250, 250, 250, 253, 253, 253, 253, 259, 259, 264, 264], "q = (1/2, 0, 0)": [50, 50, 57, 57, 74, 74, 74, 74, 78, 78, 80, 80, 85, 85, 87, 87, 89, 89, 93, 93, 96, 96, 96, 96, 99, 99, 102, 102, 102, 102, 104, 104, 108, 108, 110, 110, 115, 115, 117, 117, 122, 122, 124, 124, 126, 126, 128, 128, 134, 134, 137, 137, 138, 138, 143, 143, 149, 149, 152, 152, 160, 160, 166, 166, 176, 176, 178, 178, 182, 182, 183, 183, 186, 186, 190, 190, 195, 195, 195, 195, 197, 197, 201, 201, 202, 202, 204, 204, 214, 214, 214, 214, 239, 239, 240, 240, 249, 249, 251, 251, 252, 252, 254, 254, 258, 258, 261, 261], "q = (0, 1/2, 1/2)": [54, 54, 57, 57, 65, 65, 68, 68, 73, 73, 85, 85, 85, 85, 88, 88, 88, 88, 90, 90, 94, 94, 95, 95, 97, 97, 101, 101, 102, 102, 104, 104, 109, 109, 112, 112, 112, 112, 116, 116, 124, 124, 124, 124, 127, 127, 130, 130, 133, 133, 138, 138, 139, 139, 140, 140, 142, 142, 150, 150, 164, 164, 170, 170, 175, 175, 176, 176, 182, 182, 184, 184, 187, 187, 187, 187, 193, 193, 196, 196, 200, 200, 200, 200, 202, 202, 212, 212, 215, 215, 217, 217, 233, 233, 238, 238, 247, 247, 251, 251, 253, 253, 254, 254, 259, 259, 264, 264], "q = (0, 0, 1/2)": [55, 55, 59, 59, 61, 61, 70, 70, 76, 76, 80, 80, 84, 84, 86, 86, 88, 88, 91, 91, 92, 92, 94, 94, 97, 97, 102, 102, 103, 103, 106, 106, 110, 110, 110, 110, 114, 114, 118, 118, 123, 123, 123, 123, 128, 128, 131, 131, 134, 134, 138, 138, 138, 138, 140, 140, 144, 144, 149, 149, 166, 166, 169, 169, 171, 171, 178, 178, 181, 181, 183, 183, 186, 186, 189, 189, 193, 193, 197, 197, 199, 199, 201, 201, 202, 202, 212, 212, 215, 215, 217, 217, 233, 233, 238, 238, 246, 246, 252, 252, 253, 253, 254, 254, 258, 258, 264, 264], "q = (1/2, 1/2, 0)": [61, 61, 61, 61, 66, 66, 66, 66, 79, 79, 79, 79, 87, 87, 87, 87, 92, 92, 92, 92, 96, 96, 96, 96, 103, 103, 103, 103, 104, 104, 104, 104, 109, 109, 109, 109, 114, 114, 114, 114, 121, 121, 121, 121, 128, 128, 128, 128, 134, 134, 134, 134, 140, 140, 140, 140, 152, 152, 152, 152, 163, 163, 163, 163, 177, 177, 177, 177, 182, 182, 182, 182, 188, 188, 188, 188, 195, 195, 195, 195, 200, 200, 200, 200, 202, 202, 202, 202, 214, 214, 214, 214, 240, 240, 240, 240, 250, 250, 250, 250, 252, 252, 252, 252, 260, 260, 260, 260], "q = (1/2, 0, 1/2)": [61, 61, 71, 71, 72, 72, 72, 72, 76, 76, 82, 82, 84, 84, 84, 84, 88, 88, 95, 95, 95, 95, 97, 97, 98, 98, 101, 101, 102, 102, 107, 107, 108, 108, 112, 112, 112, 112, 118, 118, 122, 122, 122, 122, 123, 123, 127, 127, 132, 132, 134, 134, 142, 142, 143, 143, 156, 156, 158, 158, 168, 168, 169, 169, 169, 169, 175, 175, 181, 181, 184, 184, 186, 186, 188, 188, 196, 196, 196, 196, 199, 199, 201, 201, 202, 202, 202, 202, 213, 213, 213, 213, 239, 239, 240, 240, 249, 249, 252, 252, 252, 252, 254, 254, 258, 258, 262, 262], "q = (1/2, 1/2, 1/2)": [63, 63, 63, 63, 74, 74, 74, 74, 81, 81, 81, 81, 85, 85, 85, 85, 91, 91, 91, 91, 94, 94, 94, 94, 101, 101, 101, 101, 102, 102, 102, 102, 110, 110, 110, 110, 115, 115, 115, 115, 122, 122, 122, 122, 127, 127, 127, 127, 135, 135, 135, 135, 140, 140, 140, 140, 157, 157, 157, 157, 167, 167, 167, 167, 173, 173, 173, 173, 183, 183, 183, 183, 187, 187, 187, 187, 197, 197, 197, 197, 199, 199, 199, 199, 203, 203, 203, 203, 213, 213, 213, 213, 240, 240, 240, 240, 250, 250, 250, 250, 253, 253, 253, 253, 260, 260, 260, 260]}, "dispersion_cm-1": {"(ζ, 0, 0)": {"ζ = 0": [0, 0, 0, 43, 60, 67, 68, 68, 69, 72, 73, 82, 82, 84, 85, 86, 87, "…", 255, 258, 259, 263, 264], "ζ = 1/4*": [25, 30, 51, 63, 65, 66, 69, 74, 75, 75, 76, 77, 82, 85, 86, "…", 255, 257, 260, 262, 263], "ζ = 1/2": [50, 50, 57, 57, 74, 74, 74, 74, 78, 78, 80, 80, 85, 85, 87, 87, 89, 89, 93, 93, 96, 96, 96, 96, 99, 99, 102, 102, 102, 102, "…", 251, 251, 251, 251, 254, 254, 258, 258, 261, 261]}, "(0, ζ, 0)": {"ζ = 0": [0, 0, 0, 43, 60, 67, 68, 68, 69, 72, 73, 82, 82, 84, 85, 86, 87, "…", 255, 258, 259, 263, 264], "ζ = 1/4*": [14, 18, 30, 38, 50, 68, 68, 69, 70, 75, 76, 82, 82, 82, 83, 84, "…", 254, 259, 259, 263, 264], "ζ = 1/2": [27, 27, 34, 34, 57, 57, 68, 68, 72, 72, 78, 78, 82, 82, 83, 83, 88, 88, 91, 91, 97, 97, 97, 97, 98, 98, 102, 102, 106, 106, "…", 250, 250, 253, 253, 253, 253, 259, 259, 263, 263]}, "(0, 0, ζ)": {"ζ = 0": [0, 0, 0, 43, 60, 67, 68, 68, 69, 72, 73, 82, 82, 84, 85, 86, 87, "…", 255, 258, 259, 263, 264], "ζ = 1/4*": [30, 33, 48, 54, 64, 65, 65, 70, 72, 75, 78, 80, 81, 83, 84, "…", 254, 258, 259, 264, 264], "ζ = 1/2": [55, 55, 59, 59, 61, 61, 70, 70, 76, 76, 80, 80, 84, 84, 86, 86, 88, 88, 91, 91, 93, 93, 94, 94, 97, 97, 102, 102, 103, 103, "…", 252, 252, 253, 253, 254, 254, 258, 258, 264, 264]}}, "density_of_states": {"bin_width_cm-1": 20, "percent_of_modes": [0, 1, 2, 7, 14, 13, 12, 6, 8, 13, 9, 3, 10, 2]}, "mean_frequency_cm-1": 152, "mean_frequency_by_element_cm-1": {"Hf": 122, "Ge": 189}, "debye_temperature_of_the_mean_frequency_K": 291, "widest_gap_cm-1": 15, "branch_groups": [{"branches": 92, "range_cm-1": [0, 217], "kinetic_energy_percent": {"Hf": 62, "Ge": 38}}, {"branches": 16, "range_cm-1": [232, 264], "kinetic_energy_percent": {"Ge": 83, "Hf": 17}}], "zero_point_energy_meV_per_atom": 28.3, "vibrational_free_energy_meV_per_atom": {"50 K": 28, "100 K": 24, "200 K": 3, "298 K": -29, "600 K": -169, "1000 K": -415}, "vibrational_entropy_J_per_K_mol_atoms": {"50 K": 3.7, "100 K": 12.4, "200 K": 26.3, "298 K": 35.5, "600 K": 52.4, "1000 K": 65.1}, "isochoric_heat_capacity_J_per_K_mol_atoms": {"50 K": 8.0, "100 K": 16.9, "200 K": 22.3, "298 K": 23.7, "600 K": 24.6, "1000 K": 24.8}, "isochoric_specific_heat_at_298_K_J_per_g_K": 0.18, "mean_on_site_force_constant_N_per_m": {"Hf": 179, "Ge": 166}, "rms_displacement_along_one_axis_at_298_K_Å": {"Hf": 0.066, "Ge": 0.07}, "rms_displacement_along_one_axis_at_0_K_Å": {"Hf": 0.03, "Ge": 0.037}, "rms_displacement_by_axis_at_298_K_Å": {"Hf": {"a": 0.068, "b": 0.065, "c": 0.065}, "Ge": {"a": 0.071, "b": 0.069, "c": 0.069}}}, "structure": {"cell": {"a": 7.026, "b": 13.413, "c": 7.105}, "sites": [["Hf", "4c", 0.1837, 0.25, 0.0027], ["Hf", "8d", 0.0164, 0.0953, 0.3232], ["Hf", "8d", 0.1432, 0.6235, 0.1659], ["Ge", "4c", 0.0558, 0.25, 0.6127], ["Ge", "4c", 0.3228, 0.25, 0.3541], ["Ge", "8d", 0.1998, 0.0409, 0.9651]], "relaxed_in": "r²SCAN", "starting_structure": "a calculated one from the Materials Project"}, "ground_state": {"method": "r²SCAN", "program": "dft", "energy_above_hull_meV_per_atom": 0, "magnetic_order": "none"}, "notes_on_the_results": {"notes": ["The zone's boundary is listed only where a wave doubles the cell. The softest mode there has 76% of its kinetic energy on Hf and 24% on Ge, and moves the atoms mostly along a."]}, "run_times": {"this_property": ["r²SCAN single point, 31 runs (36 atoms, 64 k-points): 97 s to 12 min each on 4 vCPUs, summing to 3.0 h.", "r²SCAN single point, 31 runs (72 atoms, 32 k-points): 8 to 9 s each on one H100 GPU, summing to 4.5 min.", "r²SCAN single point, 70 runs (72 atoms, 32 k-points): 2.3 to 10 min each on 16 vCPUs, summing to 4.9 h.", "phonopy, phonon spectrum and thermal properties from given force constants (36 atoms): 3 s on 4 vCPUs (AMD EPYC).", "phonopy, phonon density of states from given force constants (36 atoms): 2 s on 4 vCPUs (AMD EPYC).", "phonopy, phonon dispersion from given force constants (36 atoms): 2 s on 4 vCPUs (AMD EPYC).", "Together these used 91 vCPU-hours and 4.5 min of an H100."]}}